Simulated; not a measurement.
{"formula": "ScGeO", "space_group": "P4/nmm", "property": "surface energy and work function", "of": {"face": "(0 0 1)", "termination": "half a plane of Ge, with Sc at 2.45 Å beneath it as cut"}, "method": {"name": "r²SCAN on a slab", "program": "dft", "known_error": "In our r²SCAN tests, work functions were 0.2 eV too low on average and up to 0.7 (37 faces of 16 crystals), and five elements' mean surface energies within 21% of measurement; compounds' are untested."}, "notes": ["The surface stress is rough: in our test on one face of a metal, it went from 0.8 to 1.9 N/m with the mesh and the thickness.", "The cut leaves half of one plane on each side, and a face that ends in a whole plane can have very different values.", "The cut breaks 29.1 Sc–Ge (3.07 Å) and 14.5 Ge–Ge (2.62 Å) bonds per nm², for the two new faces together.", "The slab is bare and stoichiometric. A learned potential (PET-OMat) chose its cut and starting positions, from which r²SCAN relaxed it. A reconstruction may have been missed, and no other thickness was tried."], "caution": "Some of these results are doubtful; see the notes after them.", "structure": {"origin_choice": 2, "cell": {"a": 3.71, "c": 6.811}, "sites": [["Sc", "2c", 0.25, 0.25, 0.3596], ["Ge", "2a", 0.75, 0.25, 0], ["O", "2b", 0.75, 0.25, 0.5]], "relaxed_in": "r²SCAN", "starting_structure": "a calculated one from the Alexandria database", "slab": {"atoms": 24, "thickness_A": 13.6, "surface_cell": {"a": 3.71, "b": 7.42, "gamma": 90.0}}}, "values": {"surface_energy_J_per_m2": 1.06, "work_function_eV": 4.97, "tensile_surface_stress_averaged_over_directions_N_per_m": -1.0, "outer_atoms_move_out_from_slab_middle_A": {"Ge": {"least": -0.4, "greatest": -0.04}}}, "ground_state": {"method": "r²SCAN", "program": "dft", "energy_above_hull_meV_per_atom": 88, "magnetic_order": "none"}, "notes_on_the_results": {"notes": ["The final run, on a finer mesh than the relaxation's, leaves forces of up to 0.09 eV/Å, so the moves are rough.", "Another cut of this face gives 1.45 J/m², as the mean of its two sides."]}, "run_times": {"this_property": ["The learned potential PET-OMat, first guess at the structure, which DFT may not use (6 atoms): 9 s on 4 vCPUs (Intel Xeon).", "The learned potential PET-OMat, screening and relaxations of candidate slabs, 3 runs (at most 112 atoms): from 42 s (1 face) to 1.9 min (13 faces) on 16 vCPUs, summing to 3.5 min.", "r²SCAN relaxation in a fixed cell (30 atoms, 50 k-points, cell with vacuum, 5 steps): 30 s on 16 vCPUs (AMD EPYC).", "r²SCAN single point, 2 runs: 13 s (12 atoms, 1,080 k-points) and 32 s (30 atoms, 105 k-points, cell with vacuum) on 16 vCPUs (AMD EPYC).", "r²SCAN single point, 2 runs: 25 s (12 atoms, 1,200 k-points) and 45 s (6 atoms, 2,100 k-points) on 4 vCPUs (Intel Xeon).", "r²SCAN relaxation in a fixed cell, 4 runs (cell with vacuum): from 23 s (12 atoms, 100 k-points, 5 steps) to 49 s (48 atoms, 30 k-points, 6 steps) on 16 vCPUs, summing to 2.1 min.", "r²SCAN single point, 3 runs: from 24 s (6 atoms, 2,250 k-points) to 55 s (12 atoms, 225 k-points, cell with vacuum) on 4 vCPUs (Intel Xeon), summing to 2.0 min.", "r²SCAN single point, 3 runs (cell with vacuum): from 14 s (24 atoms, 120 k-points) to 2.5 min (48 atoms, 60 k-points) on 16 vCPUs, summing to 3.0 min.", "Together these used 2.9 vCPU-hours.", "These runs were for 5 cuts of its faces together."]}}